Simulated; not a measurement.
{"formula": "Ti4V2Al3C3", "space_group": "C2/c", "property": "electric field gradients and quadrupole couplings", "method": {"name": "r²SCAN", "program": "dft", "known_error": "In our tests on 74 crystals, 83 quadrupole couplings of various elements lay typically 10% from the measured ones, and within 25% four times in five, though small ones can be far off."}, "notes": ["The gradients are for atoms at rest. Vzz is the tensor's principal value of largest size. A coupling is the size of eQVzz/h, for the isotope's tabulated quadrupole moment Q (Stone, IAEA, INDC(NDS)-0833, 2021). A site's number counts its element's sites in the structure's order."], "caution": "Some of these results are doubtful; see the notes after them.", "values": {"sites": {"Ti1": {"Vzz_1e21_V_per_m2": 1.97, "asymmetry": 0.28, "isotope": "49Ti", "quadrupole_coupling_size_MHz": 11.8, "highest_NQR_line_MHz": 2.51}, "Ti2": {"Vzz_1e21_V_per_m2": 1.96, "asymmetry": 0.31, "isotope": "49Ti", "quadrupole_coupling_size_MHz": 11.7, "highest_NQR_line_MHz": 2.49}, "V": {"Vzz_1e21_V_per_m2": 2.28, "asymmetry": 0.34, "isotope": "51V", "quadrupole_coupling_size_MHz": 2.87, "highest_NQR_line_MHz": 0.608}, "Al1": {"Vzz_1e21_V_per_m2": -3.95, "asymmetry": 0.29, "Vzz_axis": "at 35° to its shortest bond (to V)", "isotope": "27Al", "quadrupole_coupling_size_MHz": 14.0, "highest_NQR_line_MHz": 4.13}, "Al2": {"Vzz_1e21_V_per_m2": -3.93, "asymmetry": 0.28, "Vzz_axis": "at 35° to its shortest bond (to V)", "isotope": "27Al", "quadrupole_coupling_size_MHz": 13.9, "highest_NQR_line_MHz": 4.12}, "C1": {"Vzz_1e21_V_per_m2": 0.3, "asymmetry": 0.42}, "C2": {"Vzz_1e21_V_per_m2": 0.28, "asymmetry": 0.41}}}, "structure": {"cell": {"a": 8.99, "b": 5.192, "c": 13.775, "beta": 102.59}, "sites": [["Ti", "8f", 0.1127, 0.0802, 0.0877], ["Ti", "8f", 0.2192, 0.0847, 0.4122], ["V", "8f", 0.0585, 0.4153, 0.9207], ["Al", "4e", 0, 0.8958, 0.25], ["Al", "8f", 0.1561, 0.4272, 0.2493], ["C", "4c", 0.25, 0.25, 0], ["C", "8f", 0.0815, 0.2553, 0.5]], "relaxed_in": "r²SCAN", "starting_structure": "a calculated one from the Open Quantum Materials Database"}, "ground_state": {"method": "r²SCAN", "program": "dft", "energy_above_hull_meV_per_atom": 0, "magnetic_order": "none"}, "notes_on_the_results": {"notes": ["By Löwdin's projections, Al1's p orbital along the axis of Vzz holds 1.03 electrons, and the two across it 0.70 each on average; Al2's p orbital along the axis of Vzz holds 1.03 electrons, and the two across it 0.70 each on average. These counts move charge from anions to cations, so they compare only between sites with like neighbours, and to about 0.03 electron. In our tests such counts followed large changes of a gradient, but not always those of about 10%.", "At Ti1, Ti2, V, C1 and C2, a coarser mesh of k-points may change the gradient by up to a quarter, or by 0.04 × 10²¹ V/m² where it is small."]}, "run_times": {"this_property": ["r²SCAN single point with electric field gradients, 2 runs (24 atoms): 18 s (300 k-points) and 32 s (576 k-points) on 16 vCPUs (AMD EPYC).", "r²SCAN single point (24 atoms, 300 k-points): 28 s on 16 vCPUs (Intel Xeon).", "Together these used 21 vCPU-minutes."]}}